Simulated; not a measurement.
{"formula": "LaPtInGa2", "space_group": "P4/nmm", "property": "relaxed structure and formation energy", "method": {"name": "r²SCAN", "program": "dft", "known_error": "On alloys and other crystals with few anions or none in our tests, it missed measured formation enthalpies by 0.05 eV per atom and volumes by 1.5% on average. Its competing phases and elements may have used any of our builds. Put on one zero, their energies agreed within 0.13 meV per atom in nine of ten, but about one magnetic run in fifty ended in another state."}, "notes": ["A learned potential took the relaxation's first steps, and DFT finished it. No distortion of lower symmetry was looked for, except any that an order of spins or orbitals brings, so the crystal may be unstable against one.", "The values with spin–orbit coupling rest on a further run, with no atom moved. All the others leave it out.", "The hull is built from a list of measured and predicted phases of these elements, in the same method. Most of those were relaxed by a learned potential and then loosely by DFT, which in a few left the potential's cell as it was.", "In our tests the cohesive energies of 22 transition metals missed by 0.4 eV per atom on average, and a compound carries its elements' errors in proportion.", "The states at the Fermi level are averaged over about 0.1 eV.", "A label such as Ga1 counts that element's sites, in the structure's order.", "The formation energy is relative to double hcp La, fcc Pt, tetragonal In and α-Ga.", "Our list of phases has no other structure of this formula, so none was compared."], "values": {"formation_energy_eV_per_atom": -0.876, "energy_above_hull_meV_per_atom": 0, "cohesive_energy_eV_per_atom": 4.41, "band_gap_eV": 0.0, "states_at_fermi_level_per_eV_per_atom": 0.38, "unenhanced_sommerfeld_coefficient_mJ_per_K2_per_mol_of_atoms": 0.91, "density_g_per_cm3": 9.06, "volume_Å3_per_atom": 21.56, "magnetic_order": "none", "formation_energy_with_spin_orbit_eV_per_atom": -0.87, "band_gap_with_spin_orbit_eV": 0.0, "states_at_fermi_level_with_spin_orbit_per_eV_per_atom": 0.38, "dimensions_of_bonding": 3, "is_polar": false, "nearest_neighbours_Å": {"Pt–Ga": 2.43, "In–Ga": 2.85, "La–Ga": 3.32}, "neighbours": {"La": "8 Ga (4 at 3.32 and 4 at 3.36 Å), 5 Pt (4 at 3.37 and 1 at 3.73 Å) and 4 In at 3.73 Å", "Pt": "5 Ga (1 at 2.43 and 4 at 2.55 Å) and 4 La at 3.37 Å", "In": "4 Ga at 2.85 Å, 4 In at 3.14 Å and 4 La at 3.73 Å [distorted cuboctahedron]", "Ga1": "4 Pt at 2.55 Å, 4 Ga at 3.14 Å and 4 La at 3.32 Å", "Ga2": "1 Pt at 2.43 Å, 4 In at 2.85 Å and 4 La at 3.36 Å"}, "lowest_mixture_of_other_formulas": [{"formula": "LaPtGa3", "space_group": "Cmcm", "share_of_atoms": 0.667, "formation_energy_eV_per_atom": -0.922, "structure_is_by_analogy": true}, {"formula": "LaPtIn4", "space_group": "Cmcm", "share_of_atoms": 0.267, "formation_energy_eV_per_atom": -0.697, "structure_is_by_analogy": true}, {"formula": "LaPtIn", "space_group": "P-62m", "share_of_atoms": 0.067, "formation_energy_eV_per_atom": -1.104, "structure_is_from": "the Materials Project"}], "energy_above_that_mixture_meV_per_atom": -1}, "structure": {"origin_choice": 2, "cell": {"a": 4.44, "c": 10.937}, "sites": [["La", "2c", 0.25, 0.25, 0.2741], ["Pt", "2c", 0.25, 0.25, 0.6147], ["In", "2a", 0.75, 0.25, 0], ["Ga", "2b", 0.75, 0.25, 0.5], ["Ga", "2c", 0.25, 0.25, 0.8366]], "relaxed_in": "r²SCAN", "before_relaxation": {"source": "a guess, made by putting other elements into another crystal's structure, and relaxing or resizing it with learned potentials", "space_group": "P4/nmm", "origin_choice": 2, "cell": {"a": 4.496, "c": 10.646}, "sites": [["La", "2c", 0.25, 0.25, 0.2665], ["Pt", "2c", 0.25, 0.25, 0.6098], ["In", "2a", 0.75, 0.25, 0], ["Ga", "2b", 0.75, 0.25, 0.5], ["Ga", "2c", 0.25, 0.25, 0.839]]}}, "notes_on_the_results": {"notes": ["The relaxed crystal is itself among the listed phases, one built by analogy with a form of LaPdPtGa₂.", "No lower state came from starting with parallel or opposed spins."]}, "run_times": {"relaxation_and_ground_state": ["The learned potential PET-MAD, first guess at the structure, which DFT may not use (10 atoms): 13 s on 4 vCPUs (Intel Xeon).", "r²SCAN single point, 9 runs: from 10 s (10 atoms, 144 k-points, light settings) to 30 s (20 atoms, 72 k-points, spin-polarised, light settings) on 4 vCPUs (AMD EPYC), summing to 2.6 min.", "r²SCAN single point, 2 runs (20 atoms, 72 k-points, spin-polarised, light settings): 12 to 16 s each on 16 vCPUs (AMD EPYC).", "r²SCAN relaxation, 2 runs (10 atoms): 10 s (196 k-points, 6 steps) and 13 s (384 k-points, 5 steps) on 16 vCPUs (AMD EPYC).", "r²SCAN single point with band energies (10 atoms, 196 k-points, bands at 121 k-points): 9 s on 16 vCPUs (AMD EPYC).", "r²SCAN single point with density of states (10 atoms, 147 k-points, 1,176-point k-mesh for the density of states): 7 s on 16 vCPUs (AMD EPYC).", "r²SCAN+SOC single point with density of states (10 atoms, 147 k-points, 1,176-point k-mesh for the density of states): 29 s on 16 vCPUs (AMD EPYC).", "Together these used 37 vCPU-minutes."]}}